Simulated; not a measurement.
{"formula": "Ba2Al2O5", "space_group": "Imma", "property": "point defect", "of": {"defect": "Cl on O's site", "site": ["O", "8g", 0.25, 0.0063, 0.25]}, "method": {"name": "r²SCAN supercell at one k-point, searched from several starting structures in PBEsol, corrected for its size, and set against HSE06's band edges", "program": "VASP 6.6.1, with our DFT code for the band edges and the permittivity, and pydefect 0.10.1 for the correction", "known_error": "Twenty donors' levels were 0.15 eV from measured ones on average, but the seven deeper than 0.1 eV were 0.4 off and the worst 1.4; formation energies were 0.5 eV off for Schottky and Frenkel pairs, nearly all in halides, and a like calculation of neutral oxygen vacancies was 0.8 eV off."}, "notes": ["Charges from +1 to −1 were calculated, in a supercell of 90 atoms whose images lie 11.7 Å apart. There, at one mean-value k-point, away from Γ, VASP relaxed twelve defect structures with PBEsol, and then, with r²SCAN, the best at each charge that the defect held. A relaxation stops, often at its first step in the second functional, once it is predicted to gain under 4 meV more in the first or 8 meV in the second, and that gain is counted. One that runs out of steps may have up to 50 meV left. The size correction (after Kumagai and Oba) uses a static permittivity of 20 to 25 by axis. Of three sites it is on the one that is lowest at a charge of +1, by 0.21 and 2.54 eV in PBEsol. Its other charges were started only there, and on another site its levels may differ.", "Only the nearest neighbours are listed, so longer bonds may be left out.", "The remaining notes are on the crystal's structure and ground state.", "The gap in r²SCAN is typically 20 to 30% too narrow, by our tests."], "caution": "Some of these results are doubtful; see the notes after them.", "structure": {"cell": {"a": 5.687, "b": 14.811, "c": 5.812}, "sites": [["Ba", "8h", 0, 0.1184, 0.5072], ["Al", "4a", 0, 0, 0], ["Al", "4e", 0, 0.25, 0.0748], ["O", "4c", 0.25, 0.25, 0.25], ["O", "8g", 0.25, 0.0063, 0.25], ["O", "8h", 0, 0.1399, 0.9576]], "relaxed_in": "r²SCAN", "starting_structure": "a guess, made by putting other elements into a known structure and scaling its cell"}, "values": {"stable_charges": null, "transition_levels": null, "formation_energy_with_fermi_level_at_valence_band_top_eV": null, "formation_energy_with_fermi_level_in_mid_gap_eV": null}, "ground_state": {"method": "r²SCAN", "program": "our DFT code", "energy_above_hull_meV_per_atom": 141, "magnetic_order": "none"}, "notes_on_the_results": {"notes": ["The perfect crystal gains by a distortion that a defect or a carrier set off in another calculation, so it is probably unstable at 0 K, and these numbers are for the undistorted form.", "The band edges are HSE06's, by our DFT code, 4.2 eV apart. Aligned by the mean electrostatic potential, HSE06's valence-band top lies 0.81 eV below r²SCAN's, and its conduction-band bottom 0.21 eV above r²SCAN's, whose gap is 3.14 eV with the supercell's settings. Unless it is said below, a deep level stays put while those edges move, so its depth changes by that edge's shift.", "The defect's levels aren't settled, since at a charge of 0 and −1 a run didn't finish or didn't settle.", "The study goes on without counting those runs of the defect, so none of the numbers below is settled. That leaves no calculated state at a charge of 0 and −1, though one there may be stable. It may lie far lower, so any formation energy below may be far too high, and any charge beyond those that were calculated is a guess. As the Fermi level rises through the gap, the defect's charge goes from +1 to 0. (+1/0) isn't settled: at a charge of 0, a state that holds its electron may be missing. It isn't known whether the defect can turn negative.", "At a charge of +1, it has 2 Al at 2.37 Å and 4 Ba at 2.81 to 2.92 Å, where O had 2 Al at 2.04 Å and 4 Ba at 2.65 to 2.73 Å.", "Formation energy, not settled: 1.21 eV with the Fermi level in mid-gap (−0.87 eV at the valence-band top and 3.28 eV or less at the conduction-band bottom), under the conditions of growth that favour the defect most, with chemical potentials, counted from the elements at 0 K, of −4.59 eV for Cl and −5.54 eV for O, in equilibrium with solid Ba₃Al₄O₉ (structure by analogy), solid Ba₄Al₂O₇ from the Materials Project, solid Ba₃AlO₄ from the Materials Project and solid Ba₃Al₂O₅Cl₂ (structure by analogy). Where the energy is below zero, the defect would form until it had moved the Fermi level. These energies put the crystal 141 meV per atom above its competing phases of other formulas, so it is taken as level with them, which narrows the chemical potentials' range or fixes them.", "At a charge of 0 and −1 at least one starting structure didn't settle, or rearranged the whole cell, and is left out. Not every starting structure settled in the search for a distortion that traps an electron at a charge of +1, so a lower state at a charge of 0 may have been missed. At a charge of −1 the extra electrons spread widely from each of the search's usual starting structures that settled in PBEsol, whose conduction band lies too low. So four distorted starting structures were relaxed again at a k-point where that band lies 0.48 eV higher. None gave a settled structure with those electrons localised in the gap. A DX centre isn't ruled out.", "These further numbers aren't settled. At a charge of 0 the search for a trapped electron found one that is bound by 2.44 eV, but without the electron that structure relaxes in PBEsol to 0.71 eV below the counted one at +1. With a calculated band mass of 0.47 free-electron masses, a hydrogen-like model would bind the electron at a charge of 0 by roughly 0.012 eV.", "The remaining notes are on the crystal's structure and ground state.", "The crystal's relaxation began in space group Ima2 with 18 atoms in the primitive cell, and ended within 0.03 Å of the higher symmetry of space group Imma."]}, "run_times": {"this_property": ["Our DFT code, r²SCAN single point (18 atoms, 36 k-points): 5 s on 4 vCPUs (AMD EPYC).", "Our DFT code, HSE06 single point with band energies (18 atoms, 32 k-points, bands at 1 k-point): 53 s on 16 vCPUs (AMD EPYC).", "Our DFT code, r²SCAN single point with band energies (18 atoms, 75 k-points, bands at 4 k-points): 8 s on 4 vCPUs (AMD EPYC).", "Our DFT code, r²SCAN DFPT Γ-point phonons, permittivity and Born charges with their ground state (18 atoms, 36 k-points, further k-points of its own for the field's response): 25 s on 16 vCPUs (AMD EPYC).", "pydefect, finite-size charge corrections, 16 runs: 2 to 3 s each on 4 vCPUs, summing to 37 s.", "Its runs, timed or not, include those on the perfect crystal, and any on an element, but not those behind its hull of competing phases."]}}